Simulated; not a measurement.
{"formula": "CsCdBr3", "space_group": "P6_3/mmc", "property": "point defect", "of": {"defect": "Y on Cd's site"}, "method": {"name": "r²SCAN+rVV10 supercell at one k-point, searched from several starting structures in PBEsol, corrected for its size, and set against HSE06's band edges", "program": "VASP 6.6.1, with our DFT code for the band edges and the permittivity, and pydefect 0.10.1 for the correction"}, "notes": ["Charges from +1 to −1 were calculated, in a supercell of 50 atoms whose images lie 10.1 Å apart. There, at one mean-value k-point, away from Γ, VASP relaxed eleven defect structures with PBEsol, and then, with r²SCAN+rVV10, the best at each charge that the defect held. A relaxation stops, often at its first step in the second functional, once it is predicted to gain under 4 meV more in the first or 8 meV in the second, and that gain is counted. One that runs out of steps may have up to 50 meV left. The size correction (after Kumagai and Oba) uses a static permittivity of 6.8 to 10.9 by axis.", "Only the nearest neighbours are listed, so longer bonds may be left out. Where Y has a partly filled d shell, its levels are less sure, since r²SCAN misplaces such a shell. HSE06 often makes so wide a gap too narrow, by a few tenths of an eV or, in the widest, by over 2 eV, so levels may lie further from one edge or both than is given, and one just inside the true gap may be missed. The edges' error also passes into the formation energies of charged states, and of those with a shallow or localised carrier.", "The remaining notes are on the crystal's structure and ground state.", "The gap of a halide in r²SCAN+rVV10 is typically 25 to 35% too narrow, by our tests."], "caution": "Some of these results are doubtful; see the notes after them.", "values": {"host_band_gap_eV": 4.12, "stable_charges": null, "transition_levels": [{"charges": "+1/0", "above_valence_band_eV": null, "below_conduction_band_eV": null}, {"charges": "0/-1", "above_valence_band_eV": null, "below_conduction_band_eV": null}], "formation_energy_with_fermi_level_at_valence_band_top_eV": {"+1": -2.27, "0": null, "-1": 4.57}, "formation_energy_with_fermi_level_in_mid_gap_eV": null, "growth_for_these_energies": {"favours_the_defect": "most", "chemical_potentials_from_elements_at_0_K_eV": {"Y": -3.97, "Cd": 0.0}, "in_equilibrium_with": ["elemental Cd", "solid Cs₃Y₂Br₉ from the Materials Project"]}, "unpaired_electrons": {"+1": 0, "0": 1, "-1": 0}}, "structure": {"cell": {"a": 7.637, "c": 6.656}, "sites": [["Cs", "2c", "1/3", "2/3", 0.25], ["Cd", "2a", 0, 0, 0], ["Br", "6h", 0.8321, 0.6642, 0.25]], "relaxed_in": "r²SCAN+rVV10", "starting_structure": "a measured one from the Crystallography Open Database"}, "ground_state": {"method": "r²SCAN+rVV10", "program": "our DFT code", "energy_above_hull_meV_per_atom": 0, "magnetic_order": "none"}, "notes_on_the_results": {"notes": ["Aligned by the mean electrostatic potential, HSE06's valence-band top lies 0.41 eV below r²SCAN+rVV10's, and its conduction-band bottom 0.19 eV above r²SCAN+rVV10's, whose gap is 3.51 eV with the supercell's settings. Unless it is said below, a deep level stays put while those edges move, so its depth changes by that edge's shift.", "The charges' crossing (+1/−1) lies 3.42 eV above the valence-band top.", "At a charge of +1, it has 6 Br at 2.78 Å and 2 Cd at 3.41 Å, where Cd had 6 Br at 2.78 Å and 2 Cd at 3.33 Å. At a charge of −1, it has 6 Br at 2.77 to 2.98 Å and 1 Cd at 2.99 Å, where Cd had 6 Br at 2.78 Å and 2 Cd at 3.33 Å (of which 1 Cd is now 3.61 Å away), and lies 0.3 Å off the site. At a charge of 0 the defect has the localised electron. 36% of its orbital is on one Cd, with 20% on one Y and 28% in all on three Br nearby. The Cd's 6 bonds to Br, of 2.72 to 2.84 Å, lengthen by between 0.08 and 0.28 Å.", "The following capture's numbers are only for information, and aren't settled, since the energy of one of its two charges isn't. At a charge of 0 the defect can capture a hole from the valence-band top, which frees 2.93 eV. The atoms then move, by 7.1 amu^½ Å in mass-weighted distance, and give 1.24 eV to phonons, so the emission peaks at 1.69 eV. Of that relaxation, 0.28 eV is the correction for the cell's size, mostly for the ions' polarisation beyond it. The motion and its forces are only those within the cell. By the forces that set off that motion, the phonons' mean energy is 16 meV, and so the Huang–Rhys factor is 76. That makes the band 0.33 eV wide at half its height in the cold, and 0.61 eV at 300 K. The two states' parabolas cross 0.57 eV up, which is the classical barrier to capture without light. Any error in HSE06's gap passes into these energies.", "At a charge of 0 the electron is loosely trapped. In our tests such ones came out up to 1.1 eV deeper than in HSE06, so that charge's energy and levels aren't settled. That charge may be the lowest in mid-gap, so the energy there isn't settled.", "These numbers aren't settled, and are only for information. The charges that came out stable are +1, 0 and −1. With the Fermi level at the valence-band top, the formation energy came out at 0.65 eV at a charge of 0. A localised carrier's energy is from an orbital of the distorted cell without it, and moves with its band edge from r²SCAN to HSE06. Counted from the valence-band top, the runs put the level (+1/0) at 2.93 eV and the level (0/−1) at 3.91 eV. In mid-gap the formation energy came out at −0.21 eV.", "Br₂ is taken as no richer than at 1000 K and 1 bar, and all else is at 0 K. With the Fermi level less than 2.27 eV above the valence-band top its energy is below zero, so it would form until it had pushed the Fermi level back.", "The remaining notes are on the crystal's structure and ground state.", "The crystal's relaxation began in space group P6_3mc with 10 atoms in the primitive cell, and ended within 0.03 Å of the higher symmetry of space group P6_3/mmc."], "on_the_method": {"known_error": "Twenty donors' levels were 0.15 eV from measured ones on average, but the seven deeper than 0.1 eV were 0.4 off and the worst 1.4; formation energies were 0.5 eV off for Schottky and Frenkel pairs, nearly all in halides, and a like calculation of neutral oxygen vacancies was 0.8 eV off."}}, "run_times": {"this_property": ["Our DFT code, r²SCAN single point, 2 runs (10 atoms): 8 s (36 k-points) and 14 s (150 k-points) on 4 vCPUs (AMD EPYC).", "Our DFT code, r²SCAN single point with band energies, 2 runs (10 atoms, 36 k-points): 10 s (bands at 8 k-points) and 17 s (bands at 40 k-points) on 4 vCPUs (AMD EPYC).", "Our DFT code, HSE06 single point with band energies (10 atoms, 3×3×3 k-mesh, bands at 1 k-point): 64 s on 16 vCPUs (Intel Xeon).", "Our DFT code, r²SCAN single point with band energies (10 atoms, 80 k-points, bands at 4 k-points): 14 s on 4 vCPUs (Intel Xeon 6975P-C).", "Our DFT code, r²SCAN DFPT Γ-point phonons, permittivity and Born charges with their ground state (10 atoms, 36 k-points, further k-points of its own for the field's response): 2.8 min on 4 vCPUs (Intel Xeon Platinum 8175M).", "pydefect, finite-size charge corrections, 14 runs: 2 to 4 s each on 4 vCPUs (AMD EPYC), summing to 34 s.", "Its runs, timed or not, include those on the perfect crystal, and any on an element, but not those behind its hull of competing phases."]}}